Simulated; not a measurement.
{"formula": "Ti4Co7Sn6", "space_group": "R-3m", "property": "magnetic moments under pressure", "method": {"name": "r²SCAN, from cells of slightly less and more volume with the shape and atoms relaxed, at 0 K", "program": "dft", "known_error": "In our tests of r²SCAN on three strongly magnetic metals, the net moment's fall with pressure was within 12% of the measured one in two of them, but three times too small in YFe₂, and in 29 crystals whose d ln m/d ln V was 1 or more, another meta-GGA found no magnetic order in half, and typically differed by a factor of two in the rest."}, "notes": ["The values leave out spin–orbit coupling.", "The remaining notes are on the crystal's structure and ground state.", "r²SCAN puts the magnetic metals Cr, Fe and Co too low in energy beside many of their compounds, so one that has been made can seem unstable, most of all where that element is among its competing phases. r²SCAN puts grey tin, the reference for Sn, about 0.1 eV per atom too far below white tin, the metal (against the real difference in Mehl et al., arXiv:2010.07168). So a metal's formation energy can be about 0.1 eV too high for each Sn atom, as our fit to measured intermetallics also finds, with a wide scatter. That changes its energy above the hull only where elemental Sn is a competing phase.", "r²SCAN can give a metal moments that are too large, or that the real one lacks, and can choose the wrong order."], "caution": "The crystal's structure or ground state is in some doubt; see the notes after the results.", "structure": {"cell": {"a": 11.423, "c": 14.432}, "sites": [["Ti", "6c", 0, 0, 0.2178], ["Ti", "18h", 0.1636, 0.8364, 0.5651], ["Co", "3a", 0, 0, 0], ["Co", "3b", 0, 0, 0.5], ["Co", "36i", 0.011, 0.2498, 0.2377], ["Sn", "18h", 0.0964, 0.9036, 0.3863], ["Sn", "18h", 0.1095, 0.8905, 0.9116]], "relaxed_in": "r²SCAN", "starting_structure": "a guess, made by putting other elements into a known structure and scaling its cell"}, "values": {"log_moment_slope_with_log_volume": 1.99, "hydrostatic_bulk_modulus_GPa": 119}, "ground_state": {"method": "r²SCAN", "program": "dft", "energy_above_hull_meV_per_atom": 258, "magnetic_order": "antiferromagnetic"}, "notes_on_the_results": {"notes": ["With 2% less and more volume (steps of 0.02 in ln V), and the shape and atoms relaxed, in the same magnetic order, the pressure changes by +2.50 and −2.27 GPa, which is a bulk modulus of 119 GPa. Each 1% of volume changes a by 0.28% and c by 0.43%.", "The integral of the spin density's size, which is 0.66 μB per atom, changes by −4.01% when squeezed and by +3.96% when stretched, so d ln m/d ln V is 1.99.", "The remaining notes are on the crystal's structure and ground state.", "The crystal's relaxation began in space group Im-3m with 17 atoms in the primitive cell, and didn't keep that symmetry.", "Against the structure on which the magnetic orders were first compared, the lowest one's relaxation strains the crystal by up to 2.4% and shifts atoms by up to 0.45 Å."]}, "run_times": {"this_property": ["r²SCAN relaxation in a fixed cell, 5 runs (68 atoms, 108 k-points, spin-polarised): from 4.2 min (3 steps) to 17 min (5 steps) on 16 vCPUs (Intel Xeon), summing to 42 min."]}}